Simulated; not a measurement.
{"formula": "ZrCu3", "space_group": "Pmmn", "property": "Bader charges", "method": {"name": "r²SCAN, with Bader's analysis of the density", "program": "our DFT code", "known_error": "In our tests on over 100 crystals, our DFT code's and VASP's mean charges of an element differed by 0.01 e in the median, and by about 0.3 e at most, in perchlorates, where our DFT code's match a calculation with all the electrons."}, "notes": ["Sites are numbered by element in the order of the structure's list, and are given only where an element's atoms differ by 0.05 e or more.", "A Bader charge is not an oxidation state: in a salt it's usually smaller, and in an alloy it also counts how the atoms share the space.", "Our own script averages the atoms' charges, and gives any maximum of the density on a bond between two like atoms of a non-metal or metalloid to those atoms.", "Electrons between the atoms, as in an electride, count as an atom's unless the density has a maximum there."], "caution": "The crystal's structure or ground state is in some doubt; see the notes after the results.", "values": {"mean_charges_e": {"Zr": 1.58, "Cu": -0.53}, "charges_of_unlike_sites_e": {"Cu1": -0.47, "Cu2": -0.56}, "mean_basin_volumes_Å3": {"Zr": 13.4, "Cu": 14.5}}, "structure": {"origin_choice": 2, "cell": {"a": 4.432, "b": 5.701, "c": 4.493}, "sites": [["Zr", "2a", 0.25, 0.25, 0.1586], ["Cu", "2b", 0.25, 0.75, 0.1974], ["Cu", "4e", 0.25, 0.5108, 0.6626]], "relaxed_in": "r²SCAN", "starting_structure": "a calculated one from the Alexandria database"}, "ground_state": {"method": "r²SCAN", "program": "our DFT code", "energy_above_hull_meV_per_atom": 45, "magnetic_order": "none"}, "notes_on_the_results": {"notes": ["The remaining notes are on the crystal's structure and ground state.", "Learned potentials relaxed some other structures of this formula and put them higher, and DFT didn't calculate them, so one may still be lower."]}, "run_times": {"this_property": ["Our DFT code, r²SCAN single point with Bader charges (8 atoms, 756 k-points): 36 s on 4 vCPUs (AMD EPYC)."]}}